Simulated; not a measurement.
{"formula": "Fr4TlF5", "space_group": "I4", "property": "refractive index and optical absorption", "method": {"name": "r²SCAN by independent particles, moved to HSE06's gap, without excitons, local fields, phonons or spin–orbit coupling", "program": "dft", "known_error": "In our tests on 54 crystals with direct gaps over 1.2 eV, it missed the refractive index measured below the gap by 3% on average, while Abbe numbers were about a quarter too high, and absorption near the edge was often only half the measured."}, "notes": ["The onsets rest on HSE06's gap, which is too narrow in such halides, and leave out excitons, which lower a real edge and so take back part of that error. In our tests on five, that gap lay from 1.5 eV under the measured edge of absorption to 0.3 above it.", "In our tests on five halides of Tl or Pb, HSE06's gap with the coupling was 0.4 to 1.0 eV narrower than the measured one.", "Coordinates of k are in the reciprocal axes of the conventional cell.", "The remaining notes are on the crystal's structure and ground state.", "Nearly all the compounds of Fr from which the hull is built are copies of like elements' compounds, so a missing competing phase is likelier than usual.", "Without spin–orbit coupling, the gap in r²SCAN of a halide of Tl or Pb is typically about 10% too narrow.", "With spin–orbit coupling a gap in r²SCAN is usually too narrow, so it needn't be nearer the real one than the gap without."], "caution": "Some of these results are doubtful; see the notes after them.", "values": {"refractive_index_at_long_wavelengths": 1.67, "electronic_permittivity": 2.78, "refractive_index_at_589_nm": 1.69, "birefringence_at_long_wavelengths": 0.002, "birefringence_at_589_nm": 0.003, "abbe_number": 43, "onset_of_direct_absorption_at_1_per_μm_eV": 5.82, "onset_above_band_gap_eV": 0.18, "onset_of_direct_absorption_at_10_per_μm_eV": 5.82, "direct_absorption_at_589_nm_per_μm": 0, "efficiency_of_an_ideal_solar_cell_0.5_μm_thick_by_direct_absorption_percent": 0.0}, "structure": {"cell": {"a": 9.475, "c": 6.174}, "sites": [["Fr", "8c", 0.0995, 0.2964, 0], ["Tl", "2a", 0, 0, 0.5155], ["F", "2a", 0, 0, 0.1322], ["F", "8c", 0.0925, 0.2843, 0.4976]], "relaxed_in": "r²SCAN", "starting_structure": "a guess, made by putting other elements into another crystal's structure, with its cell estimated from like compounds, by learned potentials and a fit to DFT's volumes"}, "ground_state": {"method": "r²SCAN", "program": "dft", "energy_above_hull_meV_per_atom": 13, "magnetic_order": "none"}, "notes_on_the_results": {"notes": ["Every transition is moved up by 0.71 eV, which makes the least direct gap 5.82 eV, as in HSE06. The band gap in HSE06 is 5.64 eV, and without phonons nothing is absorbed between the two.", "The transition across r²SCAN's least direct gap, at a point near k = (0.03, 0.26, 0.45), is allowed: its Kane energy 2|p|²/m is 1.97 eV, as a mean over polarisations (0.40 across c and 5.1 along c).", "Up to 13 eV, the mean ε₂, smoothed by 0.1 eV, has 5 peaks, of which the lowest in energy and the most prominent are 2.2 at 6.0 eV, 1.8 at 7.6 eV, 2.0 at 10.2 eV and 3.9 at 12.4 eV.", "Spin–orbit coupling, which is left out, narrows the least direct gap by 0.26 eV, and may move the onsets by as much."]}, "run_times": {"this_property": ["HSE06 single point with band energies (10 atoms, 3×3×3 k-mesh, bands at 7 k-points): 16 s on 16 vCPUs (Intel Xeon).", "r²SCAN single point with independent-particle optics, 2 runs (10 atoms, 81 k-points): 29 s (1 k-point for the optics, 28 empty bands) and 3.8 min (50 empty bands, k·p interpolation between the k-points) on 4 vCPUs (Intel Xeon).", "Together these used 21 vCPU-minutes."]}}